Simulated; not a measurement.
{"material": "amorphous Ta₀.₇Hf₀.₃O₂.₃₅ on GaN", "family": "amorphous insulators on GaN and silicon carbide", "design": {"channel": "GaN", "host": "Ta", "guest": "Hf", "share": 0.3, "nitrogen": 0}, "what": "one periodic stack of amorphous Ta₀.₇Hf₀.₃O₂.₃₅ and GaN(0001), with two interfaces", "formula": "Ga120Hf9Ta22H18N120O82", "method": "Quenched from the melt with the learned potential PET-MAD, and partly relaxed in r²SCAN with the channel's inner planes held. The barriers use this stack's line-up, HSE06 edges for the channel, and dielectric-dependent PBE0 edges for the vibrating glass. The channel is two mirrored halves, whose backs are capped with hydrogen and face each other across a gap.", "check_against_measurements": {"summary": "Barriers for holes were compared with 18 photoemission values from three groups, mostly of simple oxides on GaN. A change of insulator within one group's values was 0.63 eV off, against 1.03 eV for predicting no change, but among the metal oxides alone it was hardly better than predicting no change. Barriers for electrons failed the same check (1.6 eV off, no better than no change), and oxynitrides, the interface's own dipole and the other properties are unchecked.", "properties": {"barrier for holes": {"bar": "missed, with an error in a change of 0.63 eV, where 0.5 was allowed and predicting no change gives 1.03", "least_change_taken_as_resolved": "0.65 eV"}}, "failed": {"barrier for electrons": "an error in a change of 1.63 eV, against a bar of 0.50 and 1.60 for predicting no change"}}, "known_limit": "Against 12 measured cases on GaN and SiC, ten of this method's conduction edges were within about 0.8 eV, as often high as low. MgO's was about 3 eV too low, and that of an oxide of Al and Ti 1.5 eV too high. So a change in the barrier for electrons between insulators was no better than predicting none.", "caveats": ["By our own rule, a cell is partly crystallised if its cations' strongest Bragg peak is over half a perfect crystal's. Glassy ones have 0.15 to 0.4 of it, and some lie between.", "The hybrid's gaps of these glasses can miss those of real films by about 2 eV either way. Silica's is 9.9 eV against a measured 8.9 (Afanas'ev and Stesmans, 2000), and MgO's barriers on GaN are 2.3 eV for holes and 0.1 for electrons, against a measured 1.2 and 2.8 (Supardan and colleagues, 2019)."], "against_photoemission": "This very pair wasn't compared. In the check's Ta₂O₅ on GaN, the insulator's conduction edge over the channel's valence edge is 0.78 eV above one group's measured value, and the barrier for holes is 0.44 eV above one group's measured value. This design may miss by another amount.", "quench_ps": 13.8, "partly_crystallised": false, "strongest_bragg_peak_of_the_cations": 0.228, "barriers_ev": {"electrons": 0.952, "holes": 1.64}, "r2scan_gap_at_one_k_point_ev": 1.986, "largest_force_left_ev_angstrom": 0.056, "structure_from_learned_potential": {"lattice_angstrom": [[9.567, 5.524, 0.0], [-9.567, 5.524, 0.0], [0.0, 0.0, 46.492]], "sites_fractional": [["Ga", 0.9995, 0.4989, 0.6045], ["Ga", 0.1614, 0.8316, 0.6048], ["Ga", 0.997, 0.0004, 0.6039], ["Ga", 0.1663, 0.3329, 0.6035], ["Ga", 0.3283, 0.6636, 0.6023], ["Ga", 0.3318, 0.1683, 0.6019], ["Ga", 0.5014, 0.502, 0.6037], ["Ga", 0.6665, 0.8349, 0.6022], ["Ga", 0.4962, 0.002, 0.608], ["Ga", 0.6658, 0.3365, 0.6034], ["Ga", 0.8314, 0.6693, 0.6022], ["Ga", 0.8339, 0.1687, 0.6046], ["N", 0.1625, 0.6656, 0.5897], ["N", 0.3312, 0.9978, 0.5913], ["N", 0.1634, 0.1653, 0.5895], ["N", 0.3341, 0.4994, 0.5896], ["N", 0.4979, 0.8372, 0.5908], ["N", 0.4997, 0.3356, 0.5885], ["N", 0.6653, 0.6683, 0.589], ["N", 0.8313, 0.0024, 0.5893], ["N", 0.6633, 0.1655, 0.5918], ["N", 0.8346, 0.5018, 0.59], ["N", 0.9982, 0.8356, 0.5893], ["N", 0.9982, 0.3343, 0.5896], ["Ga", 0.1655, 0.6663, 0.5479], ["Ga", 0.3336, 0.9991, 0.5486], ["Ga", 0.1659, 0.1664, 0.5478], ["Ga", 0.3337, 0.4996, 0.5478], ["Ga", 0.4998, 0.8348, 0.5484], ["Ga", 0.5003, 0.3341, 0.5474], ["Ga", 0.6662, 0.6666, 0.5474], ["Ga", 0.8335, 0.0007, 0.5478], ["Ga", 0.6658, 0.1656, 0.5489], ["Ga", 0.8339, 0.5, 0.548], ["Ga", 0.0002, 0.8341, 0.5478], ["Ga", 0.9995, 0.3335, 0.548], ["N", 0.0, 0.5, 0.5339], ["N", 0.1667, 0.8333, 0.5339], ["N", 0.0, 0.0, 0.5339], ["N", 0.1667, 0.3333, 0.5339], ["N", 0.3333, 0.6667, 0.5339], ["N", 0.3333, 0.1667, 0.5339], ["N", 0.5, 0.5, 0.5339], ["N", 0.6667, 0.8333, 0.5339], ["N", 0.5, 0.0, 0.5339], ["N", 0.6667, 0.3333, 0.5339], ["N", 0.8333, 0.6667, 0.5339], ["N", 0.8333, 0.1667, 0.5339], ["Ga", 0.0, 0.5, 0.4918], ["Ga", 0.1667, 0.8333, 0.4918], ["Ga", 0.0, 0.0, 0.4918], ["Ga", 0.1667, 0.3333, 0.4918], ["Ga", 0.3333, 0.6667, 0.4918], ["Ga", 0.3333, 0.1667, 0.4918], ["Ga", 0.5, 0.5, 0.4918], ["Ga", 0.6667, 0.8333, 0.4918], ["Ga", 0.5, 0.0, 0.4918], ["Ga", 0.6667, 0.3333, 0.4918], ["Ga", 0.8333, 0.6667, 0.4918], ["Ga", 0.8333, 0.1667, 0.4918], ["N", 0.1667, 0.6667, 0.478], ["N", 0.3333, 1.0, 0.478], ["N", 0.1667, 0.1667, 0.478], ["N", 0.3333, 0.5, 0.478], ["N", 0.5, 0.8333, 0.478], ["N", 0.5, 0.3333, 0.478], ["N", 0.6667, 0.6667, 0.478], ["N", 0.8333, 1.0, 0.478], ["N", 0.6667, 0.1667, 0.478], ["N", 0.8333, 0.5, 0.478], ["N", 0.0, 0.8333, 0.478], ["N", 1.0, 0.3333, 0.478], ["Ga", 0.1667, 0.6667, 0.4359], ["Ga", 0.3333, 1.0, 0.4359], ["Ga", 0.1667, 0.1667, 0.4359], ["Ga", 0.3333, 0.5, 0.4359], ["Ga", 0.5, 0.8333, 0.4359], ["Ga", 0.5, 0.3333, 0.4359], ["Ga", 0.6667, 0.6667, 0.4359], ["Ga", 0.8333, 1.0, 0.4359], ["Ga", 0.6667, 0.1667, 0.4359], ["Ga", 0.8333, 0.5, 0.4359], ["Ga", 0.0, 0.8333, 0.4359], ["Ga", 1.0, 0.3333, 0.4359], ["N", 0.0, 0.5, 0.4221], ["N", 0.1667, 0.8333, 0.4221], ["N", 0.0, 0.0, 0.4221], ["N", 0.1667, 0.3333, 0.4221], ["N", 0.3333, 0.6667, 0.4221], ["N", 0.3333, 0.1667, 0.4221], ["N", 0.5, 0.5, 0.4221], ["N", 0.6667, 0.8333, 0.4221], ["N", 0.5, 0.0, 0.4221], ["N", 0.6667, 0.3333, 0.4221], ["N", 0.8333, 0.6667, 0.4221], ["N", 0.8333, 0.1667, 0.4221], ["Ga", 0.0, 0.5, 0.38], ["Ga", 0.1667, 0.8333, 0.38], ["Ga", 0.0, 0.0, 0.38], ["Ga", 0.1667, 0.3333, 0.38], ["Ga", 0.3333, 0.6667, 0.38], ["Ga", 0.3333, 0.1667, 0.38], ["Ga", 0.5, 0.5, 0.38], ["Ga", 0.6667, 0.8333, 0.38], ["Ga", 0.5, 0.0, 0.38], ["Ga", 0.6667, 0.3333, 0.38], ["Ga", 0.8333, 0.6667, 0.38], ["Ga", 0.8333, 0.1667, 0.38], ["N", 0.1667, 0.6667, 0.3663], ["N", 0.3333, 1.0, 0.3663], ["N", 0.1667, 0.1667, 0.3663], ["N", 0.3333, 0.5, 0.3663], ["N", 0.5, 0.8333, 0.3663], ["N", 0.5, 0.3333, 0.3663], ["N", 0.6667, 0.6667, 0.3663], ["N", 0.8333, 1.0, 0.3663], ["N", 0.6667, 0.1667, 0.3663], ["N", 0.8333, 0.5, 0.3663], ["N", 0.0, 0.8333, 0.3663], ["N", 1.0, 0.3333, 0.3663], ["H", 0.3333, 1.0, 0.3443], ["H", 0.1667, 0.1667, 0.3443], ["H", 0.3333, 0.5, 0.3443], ["H", 0.5, 0.8333, 0.3443], ["H", 0.6667, 0.6667, 0.3443], ["H", 0.6667, 0.1667, 0.3443], ["H", 0.8333, 0.5, 0.3443], ["H", 0.0, 0.8333, 0.3443], ["H", 1.0, 0.3333, 0.3443], ["Ga", 0.0054, 0.5044, 0.9998], ["Ga", 0.1694, 0.8339, 0.0008], ["Ga", 0.008, 0.0058, 0.9994], ["Ga", 0.1697, 0.3364, 0.0001], ["Ga", 0.335, 0.6659, 0.0014], ["Ga", 0.3356, 0.1731, 0.0006], ["Ga", 0.5018, 0.5026, 0.0001], ["Ga", 0.667, 0.8396, 0.0005], ["Ga", 0.5028, 0.0068, 0.0013], ["Ga", 0.6721, 0.3419, 0.0003], ["Ga", 0.8362, 0.6695, 0.0005], ["Ga", 0.8374, 0.1723, 0.001], ["N", 0.1695, 0.6681, 0.0147], ["N", 0.3338, 0.004, 0.0136], ["N", 0.1699, 0.1717, 0.0145], ["N", 0.3357, 0.5008, 0.0146], ["N", 0.4985, 0.8368, 0.0143], ["N", 0.5039, 0.3382, 0.0142], ["N", 0.6685, 0.672, 0.013], ["N", 0.8387, 0.0038, 0.013], ["N", 0.6707, 0.1731, 0.0142], ["N", 0.8395, 0.5042, 0.0141], ["N", 0.0032, 0.8368, 0.0133], ["N", 0.0048, 0.3384, 0.0143], ["Ga", 0.1667, 0.6663, 0.0562], ["Ga", 0.3333, 0.0005, 0.0558], ["Ga", 0.1671, 0.1675, 0.056], ["Ga", 0.3334, 0.4996, 0.0561], ["Ga", 0.4995, 0.8335, 0.0561], ["Ga", 0.5005, 0.334, 0.0559], ["Ga", 0.6666, 0.6671, 0.0555], ["Ga", 0.8346, 0.0007, 0.0555], ["Ga", 0.6675, 0.168, 0.056], ["Ga", 0.8345, 0.5002, 0.0558], ["Ga", 0.0005, 0.834, 0.0556], ["Ga", 0.0012, 0.3345, 0.0559], ["N", 0.0, 0.5, 0.0696], ["N", 0.1667, 0.8333, 0.0696], ["N", 0.0, 0.0, 0.0696], ["N", 0.1667, 0.3333, 0.0696], ["N", 0.3333, 0.6667, 0.0696], ["N", 0.3333, 0.1667, 0.0696], ["N", 0.5, 0.5, 0.0696], ["N", 0.6667, 0.8333, 0.0696], ["N", 0.5, 0.0, 0.0696], ["N", 0.6667, 0.3333, 0.0696], ["N", 0.8333, 0.6667, 0.0696], ["N", 0.8333, 0.1667, 0.0696], ["Ga", 0.0, 0.5, 0.1117], ["Ga", 0.1667, 0.8333, 0.1117], ["Ga", 0.0, 0.0, 0.1117], ["Ga", 0.1667, 0.3333, 0.1117], ["Ga", 0.3333, 0.6667, 0.1117], ["Ga", 0.3333, 0.1667, 0.1117], ["Ga", 0.5, 0.5, 0.1117], ["Ga", 0.6667, 0.8333, 0.1117], ["Ga", 0.5, 0.0, 0.1117], ["Ga", 0.6667, 0.3333, 0.1117], ["Ga", 0.8333, 0.6667, 0.1117], ["Ga", 0.8333, 0.1667, 0.1117], ["N", 0.1667, 0.6667, 0.1255], ["N", 0.3333, 1.0, 0.1255], ["N", 0.1667, 0.1667, 0.1255], ["N", 0.3333, 0.5, 0.1255], ["N", 0.5, 0.8333, 0.1255], ["N", 0.5, 0.3333, 0.1255], ["N", 0.6667, 0.6667, 0.1255], ["N", 0.8333, 1.0, 0.1255], ["N", 0.6667, 0.1667, 0.1255], ["N", 0.8333, 0.5, 0.1255], ["N", 0.0, 0.8333, 0.1255], ["N", 1.0, 0.3333, 0.1255], ["Ga", 0.1667, 0.6667, 0.1676], ["Ga", 0.3333, 1.0, 0.1676], ["Ga", 0.1667, 0.1667, 0.1676], ["Ga", 0.3333, 0.5, 0.1676], ["Ga", 0.5, 0.8333, 0.1676], ["Ga", 0.5, 0.3333, 0.1676], ["Ga", 0.6667, 0.6667, 0.1676], ["Ga", 0.8333, 1.0, 0.1676], ["Ga", 0.6667, 0.1667, 0.1676], ["Ga", 0.8333, 0.5, 0.1676], ["Ga", 0.0, 0.8333, 0.1676], ["Ga", 1.0, 0.3333, 0.1676], ["N", 0.0, 0.5, 0.1814], ["N", 0.1667, 0.8333, 0.1814], ["N", 0.0, 0.0, 0.1814], ["N", 0.1667, 0.3333, 0.1814], ["N", 0.3333, 0.6667, 0.1814], ["N", 0.3333, 0.1667, 0.1814], ["N", 0.5, 0.5, 0.1814], ["N", 0.6667, 0.8333, 0.1814], ["N", 0.5, 0.0, 0.1814], ["N", 0.6667, 0.3333, 0.1814], ["N", 0.8333, 0.6667, 0.1814], ["N", 0.8333, 0.1667, 0.1814], ["Ga", 0.0, 0.5, 0.2235], ["Ga", 0.1667, 0.8333, 0.2235], ["Ga", 0.0, 0.0, 0.2235], ["Ga", 0.1667, 0.3333, 0.2235], ["Ga", 0.3333, 0.6667, 0.2235], ["Ga", 0.3333, 0.1667, 0.2235], ["Ga", 0.5, 0.5, 0.2235], ["Ga", 0.6667, 0.8333, 0.2235], ["Ga", 0.5, 0.0, 0.2235], ["Ga", 0.6667, 0.3333, 0.2235], ["Ga", 0.8333, 0.6667, 0.2235], ["Ga", 0.8333, 0.1667, 0.2235], ["N", 0.1667, 0.6667, 0.2372], ["N", 0.3333, 1.0, 0.2372], ["N", 0.1667, 0.1667, 0.2372], ["N", 0.3333, 0.5, 0.2372], ["N", 0.5, 0.8333, 0.2372], ["N", 0.5, 0.3333, 0.2372], ["N", 0.6667, 0.6667, 0.2372], ["N", 0.8333, 1.0, 0.2372], ["N", 0.6667, 0.1667, 0.2372], ["N", 0.8333, 0.5, 0.2372], ["N", 0.0, 0.8333, 0.2372], ["N", 1.0, 0.3333, 0.2372], ["H", 0.3333, 1.0, 0.2592], ["H", 0.1667, 0.1667, 0.2592], ["H", 0.3333, 0.5, 0.2592], ["H", 0.5, 0.8333, 0.2592], ["H", 0.6667, 0.6667, 0.2592], ["H", 0.6667, 0.1667, 0.2592], ["H", 0.8333, 0.5, 0.2592], ["H", 0.0, 0.8333, 0.2592], ["H", 1.0, 0.3333, 0.2592], ["O", 0.9487, 0.2923, 0.8065], ["O", 0.2245, 0.0495, 0.8434], ["Hf", 0.7024, 0.2523, 0.8778], ["Ta", 0.8468, 0.0136, 0.6685], ["O", 0.8255, 0.6653, 0.6422], ["Ta", 0.8965, 0.0651, 0.8831], ["O", 0.4791, 0.5037, 0.9606], ["O", 0.3914, 0.4827, 0.7415], ["O", 0.1199, 0.7172, 0.7015], ["O", 0.2007, 0.6255, 0.8566], ["O", 0.2533, 0.8208, 0.8092], ["Ta", 0.7037, 0.6588, 0.6744], ["O", 0.4712, 0.617, 0.906], ["O", 0.1211, 0.8045, 0.643], ["O", 0.2043, 0.4648, 0.6954], ["O", 0.031, 0.5087, 0.9591], ["O", 0.8535, 0.1728, 0.6443], ["O", 0.5768, 0.4834, 0.6942], ["O", 0.7029, 0.9117, 0.9058], ["Ta", 0.3583, 0.7673, 0.84], ["O", 0.6594, 0.2216, 0.8249], ["O", 0.8325, 0.6506, 0.9617], ["O", 0.0397, 0.7958, 0.8591], ["O", 0.3216, 0.0752, 0.916], ["O", 0.5128, 0.7795, 0.8604], ["Hf", 0.4842, 0.7939, 0.6633], ["O", 0.0098, 0.1739, 0.9168], ["Ta", 0.3705, 0.5849, 0.7729], ["Ta", 0.0582, 0.2324, 0.7826], ["Ta", 0.1775, 0.1313, 0.9311], ["O", 0.3008, 0.3205, 0.9156], ["O", 0.924, 0.5802, 0.9086], ["O", 0.6416, 0.3624, 0.9089], ["Hf", 0.4333, 0.1396, 0.8309], ["O", 0.6645, 0.9974, 0.6851], ["O", 0.7377, 0.4914, 0.8057], ["O", 0.7927, 0.8444, 0.6901], ["O", 0.3282, 0.6672, 0.6413], ["Ta", 0.5896, 0.5097, 0.8165], ["Ta", 0.6349, 0.7322, 0.8823], ["O", 0.5417, 0.5914, 0.7869], ["O", 0.6267, 0.6105, 0.8509], ["O", 0.5233, 0.0459, 0.9618], ["Ta", 0.241, 0.7912, 0.7304], ["O", 0.6636, 0.8305, 0.6426], ["Hf", 0.0176, 0.6134, 0.8688], ["Hf", 0.0313, 0.3459, 0.6694], ["O", 0.5326, 0.2125, 0.6893], ["O", 0.1915, 0.1839, 0.7596], ["Ta", 0.8314, 0.3724, 0.8113], ["O", 0.651, 0.3448, 0.6423], ["Ta", 0.2002, 0.6815, 0.9364], ["O", 0.0064, 0.073, 0.8027], ["O", 0.7185, 0.6544, 0.9078], ["O", 0.4488, 0.3313, 0.8228], ["Ta", 0.4953, 0.3258, 0.6629], ["Ta", 0.0802, 0.7317, 0.7925], ["Ta", 0.9933, 0.3307, 0.936], ["O", 0.8394, 0.6379, 0.6939], ["Ta", 0.7654, 0.5397, 0.9289], ["O", 0.3467, 0.1897, 0.961], ["Hf", 0.226, 0.9491, 0.8821], ["O", 0.6432, 0.8767, 0.963], ["O", 0.1746, 0.5021, 0.9177], ["O", 0.2143, 0.4238, 0.7868], ["O", 0.351, 0.1947, 0.6406], ["O", 0.8131, 0.3614, 0.7687], ["O", 0.6085, 0.1078, 0.9122], ["O", 0.1605, 0.8952, 0.7589], ["O", 0.9389, 0.2018, 0.7514], ["O", 0.1832, 0.7985, 0.9622], ["O", 0.9052, 0.3793, 0.7044], ["Hf", 0.9873, 0.6533, 0.6659], ["O", 0.1689, 0.334, 0.9597], ["O", 0.5052, 0.2019, 0.8688], ["O", 0.4008, 0.816, 0.9242], ["O", 0.9905, 0.4905, 0.6461], ["O", 0.513, 0.6625, 0.6886], ["O", 0.6636, 0.3649, 0.9608], ["O", 0.4844, 0.9845, 0.65], ["O", 0.0587, 0.0275, 0.9611], ["O", 0.9639, 0.1612, 0.6922], ["O", 0.3306, 0.2946, 0.6909], ["O", 0.3458, 0.709, 0.7489], ["O", 0.8477, 0.4267, 0.8554], ["O", 0.3997, 0.1219, 0.7848], ["Ta", 0.3744, 0.4717, 0.7015], ["Ta", 0.8254, 0.2707, 0.7356], ["O", 0.1739, 0.7597, 0.9006], ["O", 0.7865, 0.1299, 0.8682], ["O", 0.8592, 0.2093, 0.9622], ["O", 0.8313, 0.8803, 0.8637], ["O", 0.9649, 0.9948, 0.6427], ["Ta", 0.525, 0.0435, 0.6935], ["Hf", 0.0124, 0.9528, 0.836], ["Hf", 0.5139, 0.1994, 0.9364], ["O", 0.3962, 0.8421, 0.7001], ["O", 0.4005, 0.6985, 0.8066], ["O", 0.8772, 0.3256, 0.908], ["O", 0.6452, 0.1278, 0.7287], ["O", 0.5293, 0.5078, 0.6436], ["O", 0.1562, 0.3409, 0.6419], ["Ta", 0.2854, 0.0844, 0.7545], ["O", 0.9991, 0.572, 0.8165], ["O", 0.3833, 0.9417, 0.8547], ["O", 0.9768, 0.8172, 0.8034], ["Ta", 0.5806, 0.942, 0.933], ["O", 0.0846, 0.0006, 0.9001], ["Ta", 0.3468, 0.4904, 0.934], ["O", 0.3183, 0.6311, 0.9616], ["O", 0.0329, 0.1323, 0.8563], ["O", 0.096, 0.6527, 0.7575], ["O", 0.3551, 0.0125, 0.724]]}, "structure_after_r2scan": {"lattice_angstrom": [[9.567, 5.524, 0.0], [-9.567, 5.524, 0.0], [0.0, 0.0, 46.492]], "sites_fractional": [["Ga", 0.9998, 0.4971, 0.604], ["Ga", 0.1611, 0.8294, 0.6047], ["Ga", 0.9972, 0.999, 0.6034], ["Ga", 0.1668, 0.3319, 0.6028], ["Ga", 0.329, 0.6625, 0.6019], ["Ga", 0.3316, 0.1666, 0.6016], ["Ga", 0.5016, 0.5001, 0.6035], ["Ga", 0.6665, 0.8337, 0.6017], ["Ga", 0.4964, 0.9994, 0.6077], ["Ga", 0.6658, 0.3344, 0.6029], ["Ga", 0.8317, 0.6675, 0.602], ["Ga", 0.834, 0.1667, 0.6042], ["N", 0.1629, 0.6642, 0.5896], ["N", 0.3312, 0.9961, 0.5913], ["N", 0.1636, 0.1639, 0.5893], ["N", 0.335, 0.4983, 0.5893], ["N", 0.4982, 0.8359, 0.5904], ["N", 0.4999, 0.3342, 0.5884], ["N", 0.6655, 0.6667, 0.589], ["N", 0.8316, 0.0009, 0.589], ["N", 0.6634, 0.1636, 0.5916], ["N", 0.8347, 0.5003, 0.5899], ["N", 0.9983, 0.8339, 0.5893], ["N", 0.9983, 0.3327, 0.5894], ["Ga", 0.1656, 0.6662, 0.5478], ["Ga", 0.3335, 0.9988, 0.5486], ["Ga", 0.1659, 0.1662, 0.5476], ["Ga", 0.3339, 0.4995, 0.5476], ["Ga", 0.4998, 0.8347, 0.5482], ["Ga", 0.5003, 0.334, 0.5473], ["Ga", 0.6663, 0.6664, 0.5473], ["Ga", 0.8336, 0.0007, 0.5476], ["Ga", 0.6657, 0.1653, 0.5488], ["Ga", 0.8339, 0.4999, 0.5479], ["Ga", 0.0002, 0.8339, 0.5477], ["Ga", 0.9996, 0.3334, 0.5478], ["N", 0.0, 0.5, 0.5339], ["N", 0.1667, 0.8333, 0.5339], ["N", 0.0, 0.0, 0.5339], ["N", 0.1667, 0.3333, 0.5339], ["N", 0.3333, 0.6667, 0.5339], ["N", 0.3333, 0.1667, 0.5339], ["N", 0.5, 0.5, 0.5339], ["N", 0.6667, 0.8333, 0.5339], ["N", 0.5, 0.0, 0.5339], ["N", 0.6667, 0.3333, 0.5339], ["N", 0.8333, 0.6667, 0.5339], ["N", 0.8333, 0.1667, 0.5339], ["Ga", 0.0, 0.5, 0.4918], ["Ga", 0.1667, 0.8333, 0.4918], ["Ga", 0.0, 0.0, 0.4918], ["Ga", 0.1667, 0.3333, 0.4918], ["Ga", 0.3333, 0.6667, 0.4918], ["Ga", 0.3333, 0.1667, 0.4918], ["Ga", 0.5, 0.5, 0.4918], ["Ga", 0.6667, 0.8333, 0.4918], ["Ga", 0.5, 0.0, 0.4918], ["Ga", 0.6667, 0.3333, 0.4918], ["Ga", 0.8333, 0.6667, 0.4918], ["Ga", 0.8333, 0.1667, 0.4918], ["N", 0.1667, 0.6667, 0.478], ["N", 0.3333, 1.0, 0.478], ["N", 0.1667, 0.1667, 0.478], ["N", 0.3333, 0.5, 0.478], ["N", 0.5, 0.8333, 0.478], ["N", 0.5, 0.3333, 0.478], ["N", 0.6667, 0.6667, 0.478], ["N", 0.8333, 1.0, 0.478], ["N", 0.6667, 0.1667, 0.478], ["N", 0.8333, 0.5, 0.478], ["N", 0.0, 0.8333, 0.478], ["N", 1.0, 0.3333, 0.478], ["Ga", 0.1667, 0.6667, 0.4359], ["Ga", 0.3333, 1.0, 0.4359], ["Ga", 0.1667, 0.1667, 0.4359], ["Ga", 0.3333, 0.5, 0.4359], ["Ga", 0.5, 0.8333, 0.4359], ["Ga", 0.5, 0.3333, 0.4359], ["Ga", 0.6667, 0.6667, 0.4359], ["Ga", 0.8333, 1.0, 0.4359], ["Ga", 0.6667, 0.1667, 0.4359], ["Ga", 0.8333, 0.5, 0.4359], ["Ga", 0.0, 0.8333, 0.4359], ["Ga", 1.0, 0.3333, 0.4359], ["N", 0.0, 0.5, 0.4221], ["N", 0.1667, 0.8333, 0.4221], ["N", 0.0, 0.0, 0.4221], ["N", 0.1667, 0.3333, 0.4221], ["N", 0.3333, 0.6667, 0.4221], ["N", 0.3333, 0.1667, 0.4221], ["N", 0.5, 0.5, 0.4221], ["N", 0.6667, 0.8333, 0.4221], ["N", 0.5, 0.0, 0.4221], ["N", 0.6667, 0.3333, 0.4221], ["N", 0.8333, 0.6667, 0.4221], ["N", 0.8333, 0.1667, 0.4221], ["Ga", 0.0, 0.5, 0.38], ["Ga", 0.1667, 0.8333, 0.38], ["Ga", 0.0, 0.0, 0.38], ["Ga", 0.1667, 0.3333, 0.38], ["Ga", 0.3333, 0.6667, 0.38], ["Ga", 0.3333, 0.1667, 0.38], ["Ga", 0.5, 0.5, 0.38], ["Ga", 0.6667, 0.8333, 0.38], ["Ga", 0.5, 0.0, 0.38], ["Ga", 0.6667, 0.3333, 0.38], ["Ga", 0.8333, 0.6667, 0.38], ["Ga", 0.8333, 0.1667, 0.38], ["N", 0.1667, 0.6667, 0.3663], ["N", 0.3333, 1.0, 0.3663], ["N", 0.1667, 0.1667, 0.3663], ["N", 0.3333, 0.5, 0.3663], ["N", 0.5, 0.8333, 0.3663], ["N", 0.5, 0.3333, 0.3663], ["N", 0.6667, 0.6667, 0.3663], ["N", 0.8333, 1.0, 0.3663], ["N", 0.6667, 0.1667, 0.3663], ["N", 0.8333, 0.5, 0.3663], ["N", 0.0, 0.8333, 0.3663], ["N", 1.0, 0.3333, 0.3663], ["H", 0.3333, 1.0, 0.3443], ["H", 0.1667, 0.1667, 0.3443], ["H", 0.3333, 0.5, 0.3443], ["H", 0.5, 0.8333, 0.3443], ["H", 0.6667, 0.6667, 0.3443], ["H", 0.6667, 0.1667, 0.3443], ["H", 0.8333, 0.5, 0.3443], ["H", 0.0, 0.8333, 0.3443], ["H", 1.0, 0.3333, 0.3443], ["Ga", 0.0038, 0.5019, 0.9998], ["Ga", 0.1688, 0.8312, 0.0003], ["Ga", 0.006, 0.0027, 0.9992], ["Ga", 0.1683, 0.3337, 0.0005], ["Ga", 0.3342, 0.6628, 0.0012], ["Ga", 0.333, 0.1693, 0.0006], ["Ga", 0.5006, 0.4998, 0.9996], ["Ga", 0.666, 0.8368, 0.0003], ["Ga", 0.5008, 0.0026, 0.0017], ["Ga", 0.6697, 0.3381, 0.0002], ["Ga", 0.8354, 0.6659, 0.9993], ["Ga", 0.8358, 0.1697, 0.0013], ["N", 0.1688, 0.6655, 0.0145], ["N", 0.3324, 0.0011, 0.0137], ["N", 0.168, 0.1685, 0.0144], ["N", 0.3353, 0.4983, 0.0145], ["N", 0.4976, 0.8337, 0.0143], ["N", 0.5016, 0.3351, 0.014], ["N", 0.6683, 0.6692, 0.0125], ["N", 0.8373, 0.0014, 0.0129], ["N", 0.6687, 0.1699, 0.0141], ["N", 0.8377, 0.5012, 0.0138], ["N", 0.0019, 0.8334, 0.0128], ["N", 0.0035, 0.3364, 0.0143], ["Ga", 0.1667, 0.6661, 0.0561], ["Ga", 0.3329, 0.0001, 0.0559], ["Ga", 0.1668, 0.1671, 0.056], ["Ga", 0.3335, 0.4994, 0.0561], ["Ga", 0.4993, 0.8331, 0.0561], ["Ga", 0.5001, 0.3337, 0.0558], ["Ga", 0.6668, 0.6668, 0.0552], ["Ga", 0.8344, 0.0002, 0.0555], ["Ga", 0.6671, 0.1677, 0.056], ["Ga", 0.8342, 0.5, 0.0557], ["Ga", 0.0002, 0.8333, 0.0553], ["Ga", 0.001, 0.3345, 0.056], ["N", 0.0, 0.5, 0.0696], ["N", 0.1667, 0.8333, 0.0696], ["N", 0.0, 0.0, 0.0696], ["N", 0.1667, 0.3333, 0.0696], ["N", 0.3333, 0.6667, 0.0696], ["N", 0.3333, 0.1667, 0.0696], ["N", 0.5, 0.5, 0.0696], ["N", 0.6667, 0.8333, 0.0696], ["N", 0.5, 0.0, 0.0696], ["N", 0.6667, 0.3333, 0.0696], ["N", 0.8333, 0.6667, 0.0696], ["N", 0.8333, 0.1667, 0.0696], ["Ga", 0.0, 0.5, 0.1117], ["Ga", 0.1667, 0.8333, 0.1117], ["Ga", 0.0, 0.0, 0.1117], ["Ga", 0.1667, 0.3333, 0.1117], ["Ga", 0.3333, 0.6667, 0.1117], ["Ga", 0.3333, 0.1667, 0.1117], ["Ga", 0.5, 0.5, 0.1117], ["Ga", 0.6667, 0.8333, 0.1117], ["Ga", 0.5, 0.0, 0.1117], ["Ga", 0.6667, 0.3333, 0.1117], ["Ga", 0.8333, 0.6667, 0.1117], ["Ga", 0.8333, 0.1667, 0.1117], ["N", 0.1667, 0.6667, 0.1255], ["N", 0.3333, 1.0, 0.1255], ["N", 0.1667, 0.1667, 0.1255], ["N", 0.3333, 0.5, 0.1255], ["N", 0.5, 0.8333, 0.1255], ["N", 0.5, 0.3333, 0.1255], ["N", 0.6667, 0.6667, 0.1255], ["N", 0.8333, 1.0, 0.1255], ["N", 0.6667, 0.1667, 0.1255], ["N", 0.8333, 0.5, 0.1255], ["N", 0.0, 0.8333, 0.1255], ["N", 1.0, 0.3333, 0.1255], ["Ga", 0.1667, 0.6667, 0.1676], ["Ga", 0.3333, 1.0, 0.1676], ["Ga", 0.1667, 0.1667, 0.1676], ["Ga", 0.3333, 0.5, 0.1676], ["Ga", 0.5, 0.8333, 0.1676], ["Ga", 0.5, 0.3333, 0.1676], ["Ga", 0.6667, 0.6667, 0.1676], ["Ga", 0.8333, 1.0, 0.1676], ["Ga", 0.6667, 0.1667, 0.1676], ["Ga", 0.8333, 0.5, 0.1676], ["Ga", 0.0, 0.8333, 0.1676], ["Ga", 1.0, 0.3333, 0.1676], ["N", 0.0, 0.5, 0.1814], ["N", 0.1667, 0.8333, 0.1814], ["N", 0.0, 0.0, 0.1814], ["N", 0.1667, 0.3333, 0.1814], ["N", 0.3333, 0.6667, 0.1814], ["N", 0.3333, 0.1667, 0.1814], ["N", 0.5, 0.5, 0.1814], ["N", 0.6667, 0.8333, 0.1814], ["N", 0.5, 0.0, 0.1814], ["N", 0.6667, 0.3333, 0.1814], ["N", 0.8333, 0.6667, 0.1814], ["N", 0.8333, 0.1667, 0.1814], ["Ga", 0.0, 0.5, 0.2235], ["Ga", 0.1667, 0.8333, 0.2235], ["Ga", 0.0, 0.0, 0.2235], ["Ga", 0.1667, 0.3333, 0.2235], ["Ga", 0.3333, 0.6667, 0.2235], ["Ga", 0.3333, 0.1667, 0.2235], ["Ga", 0.5, 0.5, 0.2235], ["Ga", 0.6667, 0.8333, 0.2235], ["Ga", 0.5, 0.0, 0.2235], ["Ga", 0.6667, 0.3333, 0.2235], ["Ga", 0.8333, 0.6667, 0.2235], ["Ga", 0.8333, 0.1667, 0.2235], ["N", 0.1667, 0.6667, 0.2372], ["N", 0.3333, 1.0, 0.2372], ["N", 0.1667, 0.1667, 0.2372], ["N", 0.3333, 0.5, 0.2372], ["N", 0.5, 0.8333, 0.2372], ["N", 0.5, 0.3333, 0.2372], ["N", 0.6667, 0.6667, 0.2372], ["N", 0.8333, 1.0, 0.2372], ["N", 0.6667, 0.1667, 0.2372], ["N", 0.8333, 0.5, 0.2372], ["N", 0.0, 0.8333, 0.2372], ["N", 1.0, 0.3333, 0.2372], ["H", 0.3333, 1.0, 0.2592], ["H", 0.1667, 0.1667, 0.2592], ["H", 0.3333, 0.5, 0.2592], ["H", 0.5, 0.8333, 0.2592], ["H", 0.6667, 0.6667, 0.2592], ["H", 0.6667, 0.1667, 0.2592], ["H", 0.8333, 0.5, 0.2592], ["H", 0.0, 0.8333, 0.2592], ["H", 1.0, 0.3333, 0.2592], ["O", 0.9366, 0.279, 0.8047], ["O", 0.2146, 0.0354, 0.8436], ["Hf", 0.7069, 0.2492, 0.8807], ["Ta", 0.8465, 0.0082, 0.668], ["O", 0.8247, 0.6597, 0.6421], ["Ta", 0.8911, 0.0532, 0.8834], ["O", 0.4797, 0.4954, 0.9599], ["O", 0.3898, 0.4723, 0.7418], ["O", 0.1187, 0.7083, 0.7013], ["O", 0.1917, 0.6129, 0.8567], ["O", 0.2539, 0.8225, 0.8097], ["Ta", 0.7037, 0.6513, 0.6745], ["O", 0.4605, 0.6065, 0.9052], ["O", 0.1188, 0.7951, 0.6427], ["O", 0.2075, 0.4606, 0.6946], ["O", 0.0287, 0.5049, 0.959], ["O", 0.8528, 0.1669, 0.6439], ["O", 0.5738, 0.4739, 0.6941], ["O", 0.6943, 0.9019, 0.9054], ["Ta", 0.3481, 0.7563, 0.8404], ["O", 0.6411, 0.1996, 0.8135], ["O", 0.8333, 0.6401, 0.9605], ["O", 0.0279, 0.7809, 0.858], ["O", 0.317, 0.0703, 0.9136], ["O", 0.5065, 0.7695, 0.8597], ["Hf", 0.485, 0.7866, 0.6635], ["O", 0.0075, 0.1685, 0.9166], ["Ta", 0.3627, 0.5725, 0.7728], ["Ta", 0.0472, 0.2193, 0.7814], ["Ta", 0.1703, 0.121, 0.9304], ["O", 0.2934, 0.3112, 0.9158], ["O", 0.8916, 0.5598, 0.9034], ["O", 0.6219, 0.3463, 0.9089], ["Hf", 0.4228, 0.1231, 0.8284], ["O", 0.6645, 0.9904, 0.6849], ["O", 0.7264, 0.481, 0.8063], ["O", 0.7941, 0.8377, 0.6891], ["O", 0.332, 0.6631, 0.6408], ["Ta", 0.5752, 0.4921, 0.8173], ["Ta", 0.6269, 0.7223, 0.8815], ["O", 0.5313, 0.5795, 0.7883], ["O", 0.6156, 0.594, 0.852], ["O", 0.5133, 0.0313, 0.9619], ["Ta", 0.2418, 0.7842, 0.7299], ["O", 0.6636, 0.8297, 0.6419], ["Hf", 0.0023, 0.5945, 0.8655], ["Hf", 0.0329, 0.3396, 0.669], ["O", 0.53, 0.2041, 0.6884], ["O", 0.1767, 0.1692, 0.7578], ["Ta", 0.8148, 0.3542, 0.8084], ["O", 0.6506, 0.3404, 0.6419], ["Ta", 0.1981, 0.6752, 0.9364], ["O", 0.9965, 0.0611, 0.8021], ["O", 0.7025, 0.6447, 0.9091], ["O", 0.4329, 0.3126, 0.8224], ["Ta", 0.4951, 0.3195, 0.6626], ["Ta", 0.0801, 0.7259, 0.7923], ["Ta", 0.9943, 0.3254, 0.9372], ["O", 0.8363, 0.6264, 0.694], ["Ta", 0.7501, 0.527, 0.9283], ["O", 0.3367, 0.1749, 0.9607], ["Hf", 0.2098, 0.9293, 0.882], ["O", 0.6382, 0.8653, 0.9625], ["O", 0.1728, 0.4945, 0.9182], ["O", 0.2035, 0.4095, 0.7851], ["O", 0.35, 0.1915, 0.6402], ["O", 0.8194, 0.3707, 0.766], ["O", 0.6046, 0.0994, 0.9132], ["O", 0.1599, 0.8868, 0.7573], ["O", 0.9316, 0.1933, 0.7499], ["O", 0.1847, 0.7964, 0.9618], ["O", 0.9071, 0.3756, 0.7025], ["Hf", 0.9857, 0.6446, 0.6658], ["O", 0.1655, 0.3301, 0.9602], ["O", 0.5269, 0.1984, 0.8629], ["O", 0.3936, 0.8085, 0.9226], ["O", 0.9914, 0.4853, 0.6454], ["O", 0.5146, 0.6549, 0.6884], ["O", 0.6564, 0.3521, 0.9607], ["O", 0.4842, 0.9785, 0.6498], ["O", 0.0512, 0.0206, 0.9606], ["O", 0.9665, 0.1558, 0.6914], ["O", 0.3287, 0.2852, 0.6916], ["O", 0.3467, 0.7001, 0.7483], ["O", 0.8369, 0.4013, 0.8524], ["O", 0.3873, 0.1139, 0.7827], ["Ta", 0.3755, 0.4639, 0.7018], ["Ta", 0.8255, 0.2705, 0.7341], ["O", 0.1524, 0.7381, 0.9012], ["O", 0.7835, 0.1225, 0.869], ["O", 0.8559, 0.2028, 0.9624], ["O", 0.8209, 0.8675, 0.8633], ["O", 0.9645, 0.9899, 0.6421], ["Ta", 0.5237, 0.036, 0.693], ["Hf", 0.0042, 0.9412, 0.8349], ["Hf", 0.5033, 0.1858, 0.9371], ["O", 0.3965, 0.8331, 0.6998], ["O", 0.3811, 0.6805, 0.807], ["O", 0.8821, 0.3268, 0.9089], ["O", 0.6462, 0.1268, 0.7275], ["O", 0.5291, 0.5029, 0.6434], ["O", 0.1569, 0.3362, 0.6412], ["Ta", 0.2779, 0.0774, 0.7518], ["O", 0.9931, 0.5676, 0.8164], ["O", 0.3692, 0.9275, 0.8568], ["O", 0.9751, 0.8116, 0.8017], ["Ta", 0.5738, 0.9311, 0.933], ["O", 0.0717, 0.9869, 0.9003], ["Ta", 0.3442, 0.4834, 0.9339], ["O", 0.32, 0.6267, 0.9614], ["O", 0.0235, 0.1187, 0.856], ["O", 0.0995, 0.6461, 0.7581], ["O", 0.3521, 0.0023, 0.7224]]}, "definitions": "The barrier for holes is the channel's valence edge less the insulator's, and that for electrons is the insulator's conduction edge less the channel's. By our own rule, the glass's valence edge passes over one filled level for every 20 anions, which in oxides usually puts it 0.2 to 0.7 eV under the highest, and with nitrogen can put it further. Its conduction edge passes over up to as many empty levels that are spread over fewer than ten atoms.", "run_times": ["r²SCAN and HSE06 on the channel's crystal (4 atoms): 11 s on 16 vCPUs (Intel Xeon).", "melt, quench and vibrations of the glass with PET-MAD, 6 runs (97 atoms): 1,628 to 2,008 s each on 4 vCPUs (AMD EPYC).", "r²SCAN relaxation of the glass in the DFT code, 6 runs (97 atoms): 129 to 604 s each on 16 vCPUs (AMD EPYC, Intel Xeon).", "levels of the glass in the DFT code, once with HSE06 and twice with dielectric-dependent PBE0, 6 runs (97 atoms): 219 to 440 s each on 16 vCPUs (AMD EPYC, Intel Xeon).", "melt and quench of the insulator on the channel with PET-MAD, 10 runs (281 atoms): 1,398 to 4,377 s each on 16 vCPUs (AMD EPYC).", "r²SCAN relaxation of the stack in the DFT code, 10 runs (371 atoms): 423 to 1,033 s each on 16 vCPUs (AMD EPYC, Intel Xeon)."]}